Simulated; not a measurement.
{"formula": "K6CoSe4", "space_group": "P6_3mc", "property": "dielectric response", "method": {"name": "r²SCAN+rVV10 finite displacements for the vibrations and the Born charges, by forces and Berry phases, and HSE06 perturbation theory for the electronic permittivity, at 0 K, in its magnetic order", "program": "dft", "known_error": "In our tests of this method on magnetic insulators in which HSE06 gave a value, most of them with a U, the electronic permittivity was typically 5% from the measured one (12 crystals, whose mean errors reached 10%), and the static one typically 7% (15, many measured at room temperature, whose mean errors reached 21%)."}, "notes": ["Perturbation theory here doesn't take r²SCAN with spin, so the electronic permittivity is HSE06's, on the same structure.", "The indices and the reflectance, at normal incidence, hold well below the gap and above the vibrations, and the polarisability is by Clausius and Mossotti's relation. A single permittivity is a mean over directions, and the single index and the reflectance follow from the mean electronic permittivity. The principal indices are listed lowest first, and the birefringence is their spread.", "Tensors have x along a and y in the plane of a and b, and a Born tensor is that of the atom at its site's listed position, with a row for each direction of the field. An element's sites are numbered in the structure's order.", "The listed frequencies are harmonic, at Γ and transverse, with each degenerate set given once. Stability away from Γ wasn't calculated.", "The static permittivity is for a cell that keeps its shape, so it leaves out any part from a piezoelectric strain.", "The remaining notes are on the crystal's structure and ground state.", "Without a U, the gap in r²SCAN+rVV10 of a compound with moments on an open d shell can be several times too narrow.", "r²SCAN+rVV10 can choose the wrong magnetic order, or give one to a crystal that really has none."], "structure": {"cell": {"a": 10.106, "c": 7.803}, "sites": [["K", "6c", 0.147, 0.853, 0], ["K", "6c", 0.4736, 0.5264, 0.3174], ["Co", "2b", "1/3", "2/3", 0.7021], ["Se", "2b", "1/3", "2/3", 0.0201], ["Se", "6c", 0.198, 0.802, 0.6028]], "relaxed_in": "r²SCAN+rVV10", "starting_structure": "a calculated one from the Materials Project"}, "values": {"static_permittivity": 6.54, "electronic_permittivity": 3.59, "ionic_permittivity": 2.95, "refractive_index": 1.89, "principal_refractive_indices": [1.887, 1.887, 1.909], "birefringence": 0.022, "reflectance_below_the_gap": 0.095, "electronic_polarisability_Å3_per_formula_unit": 38.2, "static_permittivity_tensor": [[6.38, 0, 0], [0, 6.38, 0], [0, 0, 6.84]], "electronic_permittivity_tensor": [[3.56, 0, 0], [0, 3.56, 0], [0, 0, 3.64]], "born_charges_e": [{"site": "K1", "mean": 1.05, "tensor": [[1.01, 0.13, -0.06], [0.13, 1.17, 0.04], [-0.16, 0.09, 0.98]]}, {"site": "K2", "mean": 1.01, "tensor": [[1.13, -0.3, -0.17], [-0.3, 0.78, 0.1], [-0.06, 0.04, 1.12]]}, {"site": "Co", "mean": 1.34, "tensor": [[1.33, 0, 0], [0, 1.33, 0], [0, 0, 1.36]]}, {"site": "Se1", "mean": -1.84, "tensor": [[-1.49, 0, 0], [0, -1.49, 0], [0, 0, -2.54]]}, {"site": "Se2", "mean": -1.89, "tensor": [[-2.11, 0.21, -0.27], [0.21, -1.87, 0.16], [-0.24, 0.14, -1.71]]}], "infrared_active_frequencies_cm-1": [63, 80, 93, 100, 105, 107, 111, 112, 121, 126, 135, 141, 146, 163, 164, 194, 203], "permittivity_that_each_adds": [0.01, 0.02, 0.42, 0.11, 0.04, 0.05, 0.04, 0.58, 0.02, 0.0, 0.27, 0.4, 0.38, 0.01, 0.27, 0.15, 0.18], "other_optical_frequencies_cm-1": [54, 66, 67, 75, 76, 78, 92, 94, 97, 102, 103, 108, 112, 126, 127, 133, 141, 148, 148, 151, 157, 164, 169, 193, 198], "highest_polar_longitudinal_frequency_cm-1": 217}, "ground_state": {"method": "r²SCAN+rVV10", "program": "dft", "energy_above_hull_meV_per_atom": 0, "magnetic_order": "antiferromagnetic"}, "notes_on_the_results": {"notes": ["Of the 2.95 that the ions add to the mean permittivity, 0.58 comes from the vibration at 112 cm⁻¹ (kinetic energy 67% K and 25% Se), 0.42 from that at 93 cm⁻¹ (68% K, 16% Se and 16% Co) and 0.40 from that at 141 cm⁻¹ (64% K and 35% Se). The polar vibrations' mean frequency, weighted by what each adds and taken over inverse squares, is 124 cm⁻¹.", "The lowest optical vibration's kinetic energy is 52% Se and 45% K, and the highest one's 62% Co and 29% Se.", "For comparison, the crystal was relaxed again and calculated wholly in PBEsol, with a U of 3.32 eV on Co, without dispersion forces. Its volume there is 0.2% smaller. Its gap on the k-mesh is then 1.78 eV. That gives a mean electronic permittivity of 4.12 and a static one of 7.57, with the lowest vibration at 52 cm⁻¹. That relaxation, and any run in PBEsol with phonons or Berry phases, count in this record's times, but not in its values."]}, "run_times": {"this_property": ["r²SCAN+rVV10 finite-difference Γ-point phonons with their ground state (22 atoms, 36 k-points, spin-polarised): 17 min on 16 vCPUs (AMD EPYC).", "r²SCAN+rVV10 single point with Berry-phase polarisation, 17 runs (22 atoms, 36 k-points, spin-polarised): 25 to 64 s each on 16 vCPUs (AMD EPYC), summing to 12 min.", "HSE06 single point (22 atoms, 12 k-points, spin-polarised): 88 s on 16 vCPUs (AMD EPYC).", "HSE06 DFPT permittivity and Born charges with their ground state (22 atoms, 12 k-points, further k-points of its own for the field's response, spin-polarised): 11 min on 32 vCPUs (AMD EPYC).", "PBEsol+U single point, 4 runs (22 atoms, spin-polarised): from 18 s (12 k-points, light settings) to 41 s (3×3×3 k-mesh) on 4 vCPUs (AMD EPYC), summing to 1.9 min.", "PBEsol+U single point (22 atoms, 80 k-points, spin-polarised): 25 s on 16 vCPUs (AMD EPYC).", "PBEsol+U search for the lowest filling of the orbitals, 2 runs (22 atoms, 2×2×2 k-mesh, spin-polarised, light settings): 28 to 67 s each on 4 vCPUs (AMD EPYC).", "PBEsol+U relaxation (22 atoms, 3×3×3 k-mesh, spin-polarised, 4 steps): 23 s on 16 vCPUs (AMD EPYC).", "PBEsol+U single point with band energies, 2 runs (22 atoms, 80 k-points, spin-polarised): 35 s (bands at 16 k-points) and 41 s (bands at 28 k-points) on 16 vCPUs (AMD EPYC).", "PBEsol+U DFPT Γ-point phonons, permittivity and Born charges with their ground state (22 atoms, 36 k-points, further k-points of its own for the field's response, spin-polarised): 7.0 min on 16 vCPUs (AMD EPYC).", "Together these used 17 vCPU-hours."]}}